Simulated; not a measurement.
{"formula": "BaSiO3", "space_group": "P2_12_12_1", "property": "piezoelectric response", "method": {"name": "r²SCAN, from the Berry phases and stresses of strained cells, the Born charges and the vibrations at Γ, at 0 K", "program": "dft", "known_error": "In our tests of r²SCAN on three crystals like wurtzite, d₃₃ was 2 to 20% from the measured one, and a soft crystal's coefficients, or those whose electrons' and atoms' parts largely cancel, can be much further off."}, "notes": ["The coefficients are the independent ones of one domain, in Voigt's notation, with x along a and y in the plane of a and b. e is for a held strain, and d for a free crystal.", "The remaining notes are on the crystal's structure and ground state.", "A real form can lie above another if it is made at high pressure or temperature. DFT can also misrank two forms, as r²SCAN puts rutile above anatase, and hcp Co above bcc.", "The gap in r²SCAN is typically 20 to 30% too narrow, by our tests."], "structure": {"cell": {"a": 4.589, "b": 5.617, "c": 12.473}, "sites": [["Ba", "4a", 0.2292, 0.1868, 0.1425], ["Si", "4a", 0.176, 0.8005, 0.9266], ["O", "4a", 0.177, 0.28, 0.5433], ["O", "4a", 0.2413, 0.0762, 0.9041], ["O", "4a", 0.2435, 0.6142, 0.8328]], "relaxed_in": "r²SCAN", "starting_structure": "a calculated one from the Materials Project"}, "values": {"largest_longitudinal_e_C_per_m2": 0.14, "largest_longitudinal_d_pC_per_N": 1.7, "largest_shear_d_pC_per_N": 7.4, "size_of_hydrostatic_d_pC_per_N": 0.0, "largest_longitudinal_g_mV_m_per_N": 15.4, "largest_thickness_coupling_k2_percent": 0.2, "largest_shear_thickness_coupling_k2_percent": 1.0, "largest_clamped_film_e31f_C_per_m2": 0.35, "largest_harvesting_figure_GPa": 0.9, "e_C_per_m2": {"e14": 0.04, "e25": -0.02, "e36": 0.35}, "d_pC_per_N": {"d14": 2.0, "d25": -0.8, "d36": 7.4}, "elastic_constants_GPa": {"C11": 133, "C12": 48.8, "C13": 33.1, "C22": 110, "C23": 39.4, "C33": 81.3, "C44": 20.0, "C55": 29.8, "C66": 47.5}}, "ground_state": {"method": "r²SCAN", "program": "dft", "energy_above_hull_meV_per_atom": 15, "magnetic_order": "none"}, "notes_on_the_results": {"notes": ["The longitudinal e is largest in size along (x, y, z) = (0.58, 0.58, 0.58), at +0.14 C/m². Of that, −0.01 comes from the electrons with the atoms held, and +0.15 from the atoms' shifts, to which the vibration at 99 cm⁻¹ (56% O, 30% Ba and 14% Si, by kinetic energy) gives +0.14.", "A plate's most nearly longitudinal thickness vibration has a coupling k² of up to 0.2%, with the plate's normal along (x, y, z) = (0.52, 0.58, 0.63). Along it, the static permittivity with the cell held is 12.6, and the stiffness against stretching is 101 GPa. A shear thickness vibration's k² is up to 1.0%, with the normal along (x, y, z) = (0.67, 0.00, 0.75).", "In a film that its substrate holds in the plane, the transverse coefficient e₃₁,f, which is the charge on its faces for a stretch in the plane, is up to 0.35 C/m² in size, with the film's normal along c. The harvesting figure e₃₁,f²/ε is up to 0.9 GPa, with the normal along (x, y, z) = (0.16, 0.21, 0.97), where the film's relative permittivity is 15.6.", "In size, the largest longitudinal d is 1.7 pC/N, along (x, y, z) = (0.58, 0.58, 0.58). The largest voltage coefficient g of a plate with electrodes on its faces, which is d over the free crystal's permittivity, both along its normal, is 15.4 mV m/N, along (x, y, z) = (0.60, 0.60, 0.52). The largest shear coefficient of any cut is 7.4 pC/N in size, with the field along c, and the shear in the plane normal to the field. The crystal isn't polar, so an equal pressure on all sides gives no polarisation.", "The remaining notes are on the crystal's structure and ground state.", "The crystal lies 15 meV per atom above another structure of this formula, one from the Materials Project in space group C2/c."]}, "run_times": {"this_property": ["r²SCAN DFPT Γ-point phonons, permittivity and Born charges with their ground state (20 atoms, 32 k-points): 8.9 min on 16 vCPUs (AMD EPYC).", "r²SCAN single point with Berry-phase polarisation, 7 runs (20 atoms, 60 k-points): 41 s to 1.8 min each on 4 vCPUs, summing to 7.8 min.", "Together these used 2.9 vCPU-hours."]}}